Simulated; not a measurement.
{"formula": "Y3Al4", "space_group": "Immm", "property": "plasma frequency and Fermi velocity", "method": {"name": "r²SCAN", "program": "The DFT code and BoltzTraP2 26.3.1", "known_error": "In our tests on 28 metals, its plasma frequencies missed the measured ones by 13% in the median and were mostly too high, most of all in the magnets Fe and FeSn, at 1.7 and 2.6 times the measured."}, "notes": ["BoltzTraP2 interpolated the bands from 591 irreducible k-points. The sums over the Fermi surface are at 300 K, without spin–orbit coupling. The plasma frequency is Drude's, unscreened. All electrons are taken to have one mean free path λ, which isn't calculated. Correlations that make electrons heavier are left out.", "These are the figures of the magnetic order that is given, and can change much with that order.", "The remaining notes are on the crystal's structure and ground state.", "r²SCAN can give a metal moments that are too large, or that the real one lacks, and can choose the wrong order."], "caution": "The crystal's structure or ground state is in some doubt; see the notes after the results.", "values": {"plasma_frequency_eV": 3.75, "rms_fermi_velocity_1e5_m_per_s": 5.09, "resistivity_times_mean_free_path_1e-16_ohm_m2": 18.7, "lowest_plasma_frequency_eV": 2.53, "highest_plasma_frequency_eV": 4.97, "resistivity_times_mean_free_path_along_best_axis_1e-16_ohm_m2": 11.5, "resistivity_times_mean_free_path_along_worst_axis_1e-16_ohm_m2": 36.6, "spin_polarisation_of_current_percent": 22}, "structure": {"cell": {"a": 3.698, "b": 4.456, "c": 19.596}, "sites": [["Y", "2a", 0, 0, 0], ["Y", "4j", 0.5, 0, 0.3061], ["Al", "4i", 0, 0, 0.4339], ["Al", "4j", 0.5, 0, 0.1388]], "relaxed_in": "r²SCAN", "starting_structure": "a calculated one from the Alexandria database"}, "ground_state": {"method": "r²SCAN", "program": "dft", "energy_above_hull_meV_per_atom": 26, "magnetic_order": "ferromagnetic", "kind_of_order_is_decided_in_this_method": false}, "notes_on_the_results": {"notes": ["The plasma frequency is 4.97 eV along a, 3.31 along b and 2.53 along c, with a root mean square of 3.75.", "The resistivity times λ is 11.5 × 10⁻¹⁶ Ω m² along a, 21.8 along b and 36.6 along c, with a harmonic mean of 18.7.", "The mean plasma frequency is 2.93 eV for the majority spin and 2.33 eV for the minority spin, which add in squares. In these sums the two spins have 0.29 and 0.19 states per eV and atom, with root-mean-square velocities of 5.09 and 5.09 × 10⁵ m/s. With one relaxation time, the current's spin polarisation is 22%, in favour of the majority spin.", "The remaining notes are on the crystal's structure and ground state.", "The magnetic order is undecided, since the lowest states are too close to rank with confidence."]}, "run_times": {"this_property": ["r²SCAN single point with band energies, 5 runs (7 atoms, 560 k-points, spin-polarised): from 15 s (bands at 93 k-points) to 26 s (bands at 320 k-points) on 16 vCPUs (AMD EPYC), summing to 1.7 min.", "BoltzTraP2, band interpolation and Boltzmann transport, 3 runs (7 atoms, 12 bands): from 7 s (93 irreducible k-points) to 9 s (591 irreducible k-points) on 4 vCPUs (AMD EPYC), summing to 24 s.", "Together these used 28 vCPU-minutes."]}}